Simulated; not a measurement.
{"formula": "NaAsS2", "space_group": "P2_1/c", "property": "relaxed structure and ground state", "method": {"name": "vdW-DF2", "program": "VASP 6.6.1", "in_general": "The crystal is relaxed with density functional theory in VASP, a plane-wave PAW code, using vdW-DF2, a nonlocal van der Waals functional, with spin. DFT starts from a learned potential's guess (PET-MAD or PET-OMat) where that lies near the starting structure, and from the starting structure too where the guess goes far. A few collinear magnetic orders are tried wherever a moment survives, and the relaxation keeps the starting symmetry unless such an order lowers it. All this is at 0 K, for perfectly ordered crystals, without zero-point energy, spin–orbit coupling or a Hubbard U. VASP gives the energies, forces and stresses, and our own optimiser moves the atoms and the cell, with the stress corrected for the finite cutoff."}, "structure": {"cell": {"a": 5.903, "b": 11.803, "c": 5.805, "beta": 88.57}, "sites": [["Na", "4e", -0.0103, 0.1246, 0.2595], ["As", "4e", 0.4324, 0.1434, 0.73], ["S", "4e", 0.0555, 0.1247, 0.7597], ["S", "4e", 0.5047, 0.6566, 0.1857]], "relaxed_in": "vdW-DF2", "starting_structure": "a measured one from the Crystallography Open Database", "before_relaxation": {"space_group": "P2_1/c", "cell": {"a": 5.859, "b": 11.291, "c": 5.569, "beta": 92.95}, "sites": [["Na", "4e", 0.0095, 0.1246, 0.2687], ["As", "4e", 0.4606, 0.1416, 0.7779], ["S", "4e", 0.0922, 0.1242, 0.7753], ["S", "4e", 0.4768, 0.6607, 0.1303]]}}, "values": {"volume_Å3_per_atom": 25.27, "density_g_per_cm3": 2.66, "formation_energy_eV_per_atom": -0.727, "band_gap_eV": 1.23, "least_direct_gap_eV": 1.23, "magnetic_order": "none"}, "measured": ["Measured at an unlisted temperature: a = 5.859 Å, b = 11.291 Å, c = 5.569 Å and β = 92.95° (Palazzi and Jaulmes, Acta Crystallographica B 33, 908, 1977; COD 2107325). The relaxed volume is 9.9% larger. In the measured cell, the relaxed fractional coordinates put every atom within 0.35 Å of its measured place."], "notes_on_the_results": {"notes": ["Relaxed NaAsS₂: space group P2_1/c, 16 atoms in the primitive cell, 25.27 Å³ per atom, 2.66 g/cm³", "Neighbours: Na has 6 S at 2.92 to 3.03 Å [NaS₆ octahedron, angles 75 to 103°]. As has 3 S (1 at 2.24 and 2 at 2.44 Å) [AsS₃ trigonal pyramid]. S1 has 1 As at 2.24 Å and 4 Na at 2.92 to 2.98 Å. S2 has 2 As at 2.44 Å (104° apart) and 2 Na at 2.95 and 3.03 Å.", "DFT ends in this structure both from the starting structure and from a learned potential's guess.", "Formation energy: −0.727 eV per atom, from bcc Na (space group Im-3m), grey As (space group R-3m) and orthorhombic S₈ (space group Fddd).", "Magnetism: no moments survive from a start with parallel spins.", "Band gap (vdW-DF2): 1.23 eV, direct, at the zone-boundary point k = (0.5, 0, 0). The valence bands are as high at a point near k = (0.28, 0, −0.22), to within 0.01 eV. Here k is in the reciprocal axes of the conventional cell."]}, "run_times": {"this_calculation": ["VASP, vdW-DF2 single point, 3 runs (16 atoms): from 53 s (16 k-points, spin-polarised, light settings) to 69 s (48 k-points) on 32 vCPUs (AMD EPYC), summing to 3.0 min.", "The learned potential PET-OMat, finite-difference Hessian to precondition DFT's relaxation, 3 runs (16 atoms): 9 to 11 s each on 4 vCPUs (AMD EPYC), summing to 31 s.", "VASP, vdW-DF2 relaxation, 3 runs (16 atoms): from 87 s (8 k-points, 3 steps) to 2.6 min (8 k-points, 6 steps) on 32 vCPUs (AMD EPYC), summing to 5.7 min.", "VASP, vdW-DF2 single point with band energies (16 atoms, 24 k-points, bands at 70 k-points): 1.9 min on 32 vCPUs (AMD EPYC).", "Together these used 5.7 vCPU-hours."]}}